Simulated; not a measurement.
{"formula": "ZnGeAs2", "space_group": "I-42d", "property": "a U for most anions' p and metals' d shells, and the gap", "method": {"name": "ACBN0, starting from the crystal as relaxed in r²SCAN", "program": "Octopus 16.4; Quantum ESPRESSO 7.5", "run_in": "PBEsol+U by ACBN0", "as_run": ["Octopus calculated a U, less its J, for each shell below, from its own orbitals and occupations by ACBN0, self-consistently in PBEsol, without spin or spin–orbit coupling and with no atom moved."], "by_quantity": ["band gap: PBEsol with ACBN0's U's"], "in_general": "ACBN0 gives most anions' p shells and most metals' filled or filling d shells a U, from their Hartree–Fock energy, self-consistently in PBEsol without spin–orbit coupling. Its orbitals aren't orthogonalised, which can change gaps by 1 eV. A magnet starts from its ground state's order, and its orbitals' states aren't searched. On 67 crystals, four magnetic, our tests missed measured gaps by 0.5 eV on average, and by up to 2.4. Octopus calculates the U's and the bands, and Quantum ESPRESSO checks the gap with the same U's. Our own scripts read the gaps from them."}, "notes": ["Octopus calculated a U, less its J, for each shell below, from its own orbitals and occupations by ACBN0, self-consistently in PBEsol, without spin or spin–orbit coupling and with no atom moved.", "Hubbard U: Ge 3d 18.22, Zn 3d 17.94 and As 4p 3.05 eV. No other shell gets one. A state counts towards a U by its share on that shell, so the U is smaller, often by half, where the shell's band mixes with another.", "The band edges were sought on the k-mesh, and at the ground state's own edges and nearest valleys."], "values": {"band_gap_by_ACBN0_in_eV": 0.63, "mean_U_of_the_most_electronegative_anion's_p_shell_by_ACBN0_in_eV": 3.1}, "structure": {"cell": {"a": 5.672, "c": 11.203}, "sites": [["Zn", "4a", 0, 0, 0], ["Ge", "4b", 0, 0, 0.5], ["As", "8d", 0.2509, 0.25, 0.125]], "relaxed_in": "r²SCAN", "starting_structure": "a measured one from the Crystallography Open Database"}, "notes_on_the_results": {"notes": ["Band gap: those U's give 0.63 eV (Quantum ESPRESSO, which checks it, gives 0.65 eV). It is direct. In plain PBEsol, on the same structure, the gap is 0.12 eV."]}, "run_times": {"this_calculation": ["Octopus, PBEsol ACBN0 self-consistent DFT+U ground state with a second run without U (8 atoms, 32 k-points, 42×34×42 real-space grid): 22 min on 16 vCPUs (AMD EPYC)."]}}